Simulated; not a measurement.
{"series": "The coherent twin boundary on (1 1 1) in zinc-blende BN, by free carriers", "what_changes": "the free carriers", "about": "These values are gathered from the members' own records, and the series may have further members that aren't given here. A pair of members is compared in the methods that have both. The methods disagree on it if two put it in opposite orders, each by more than any stated margin, and it's otherwise too close to tell if one is within that margin. Signs are counted likewise. A percentage is null where the mean size is within the margin. Agreement between methods doesn't show that they're right.", "quantities": [{"quantity": "the fault's energy, in mJ/m²", "methods_and_checks": [{"for": ["10×10²⁰ free electrons per cm³", "2×10²⁰ free electrons per cm³", "2×10²⁰ free holes per cm³", "10×10²⁰ free holes per cm³"], "about": "r²SCAN relaxed a member in the DFT code, with plane waves and PAW, and any other functional is a single point on that structure, scaled to its own volume but for HSE06 and TASK. The carriers have a uniform background of opposite charge in place of dopants, in the neutral crystal's lattice. The smearing weakens their binding, and a deep level can draw only on the carriers of this short cell. Against measured intrinsic, I2 and single Shockley faults in 20 semiconductors, the median error was 10% (6 mJ/m²) in r²SCAN, 11% in HSE06, 18% in PBEsol and 29% in LDA. r²SCAN missed by a factor of 1.7 to 4.6 in ZnO, where it was low, and in GaN, InN, BeO, ZnS and ZnSe, where it was high. Other stackings' energies weren't checked. The effect of strain or of carriers hasn't been checked against measurements."}, {"for": ["none"], "about": "r²SCAN relaxed a member in the DFT code, with plane waves and PAW, and any other functional is a single point on that structure, scaled to its own volume but for HSE06 and TASK. Against measured intrinsic, I2 and single Shockley faults in 20 semiconductors, the median error was 10% (6 mJ/m²) in r²SCAN, 11% in HSE06, 18% in PBEsol and 29% in LDA. r²SCAN missed by a factor of 1.7 to 4.6 in ZnO, where it was low, and in GaN, InN, BeO, ZnS and ZnSe, where it was high. Other stackings' energies weren't checked."}], "members": [{"member": "10×10²⁰ free electrons per cm³", "note": "In HSE06 the DFT code warned of excitonic_instability. That is a numerical caution on a cell with little or no gap, and not a finding.", "r2SCAN": 137.0, "HSE06": 139.0, "PBEsol": 121.0, "LDA": 128.0}, {"member": "2×10²⁰ free electrons per cm³", "note": "In HSE06 the DFT code warned of excitonic_instability. That is a numerical caution on a cell with little or no gap, and not a finding.", "r2SCAN": 101.0, "HSE06": 102.0, "PBEsol": 84.5, "LDA": 91.0}, {"member": "none", "r2SCAN": 93.8, "HSE06": 95.0, "PBEsol": 77.2, "LDA": 83.6}, {"member": "2×10²⁰ free holes per cm³", "note": "In HSE06 the DFT code warned of excitonic_instability. That is a numerical caution on a cell with little or no gap, and not a finding.", "r2SCAN": 93.3, "HSE06": 94.5, "PBEsol": 76.8, "LDA": 83.1}, {"member": "10×10²⁰ free holes per cm³", "note": "In HSE06 the DFT code warned of excitonic_instability. That is a numerical caution on a cell with little or no gap, and not a finding.", "r2SCAN": 92.5, "HSE06": 93.6, "PBEsol": 76.0, "LDA": 82.3}], "agreement": {"margin": 2.0, "all methods": {"on_each_member's_sign": {"agree": 5, "disagree": 0}, "on_each_pair's_order": {"agree": 7, "disagree": 0, "too_close_to_tell": 3}}, "HSE06 against r2SCAN": {"on_each_member's_sign": {"agree": 5, "disagree": 0}, "on_each_pair's_order": {"agree": 7, "disagree": 0, "too_close_to_tell": 3}, "mean_difference": 1.3, "mean_absolute_difference_as_percent_of_the_mean_size": 1.3, "mean_absolute_difference_in_changes_between_members_as_percent_of_their_mean_size": 2.2}, "PBEsol against r2SCAN": {"on_each_member's_sign": {"agree": 5, "disagree": 0}, "on_each_pair's_order": {"agree": 7, "disagree": 0, "too_close_to_tell": 3}, "mean_difference": -16.4, "mean_absolute_difference_as_percent_of_the_mean_size": 15.9, "mean_absolute_difference_in_changes_between_members_as_percent_of_their_mean_size": 1.2}, "LDA against r2SCAN": {"on_each_member's_sign": {"agree": 5, "disagree": 0}, "on_each_pair's_order": {"agree": 7, "disagree": 0, "too_close_to_tell": 3}, "mean_difference": -9.92, "mean_absolute_difference_as_percent_of_the_mean_size": 9.6, "mean_absolute_difference_in_changes_between_members_as_percent_of_their_mean_size": 2.7}}}]}